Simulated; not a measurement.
{"formula": "Li4Ca(BO3)2", "space_group": "Pnnm", "property": "point defect", "of": {"defect": "La on Ca's site"}, "method": {"name": "HSE06 supercell at one k-point, with the atoms held where r²SCAN left them after a search in PBEsol, and corrected for its size", "program": "VASP 6.6.1, with our DFT code for the band gap and the permittivities, and pydefect 0.10.1 for the correction"}, "notes": ["Charges from +1 to −1 were calculated, in a supercell of 104 atoms whose images lie 10.6 Å apart. There, at one mean-value k-point, away from Γ, VASP relaxed eleven defect structures with PBEsol, and then, with r²SCAN, the best at each charge that the defect held. A relaxation stops, often at its first step in the second functional, once it is predicted to gain under 4 meV more in the first or 8 meV in the second, and that gain is counted. One that runs out of steps may have up to 50 meV left. The size correction (after Kumagai and Oba) uses a static permittivity of 5.6 to 11.6 by axis.", "Where La has a partly filled d or f shell, its levels are less sure, since its structures and spins come from semilocal functionals, and a hybrid too can misplace such a shell.", "This La has its usual valence at a charge of +1, so at −1 the last electrons may be trapped on the host's atoms beside it. Only the nearest neighbours are listed, so longer bonds may be left out.", "The remaining notes are on the crystal's structure and ground state.", "The gap in r²SCAN is typically 20 to 30% too narrow, by our tests."], "caution": "Some of these results are doubtful; see the notes after them.", "structure": {"cell": {"a": 8.055, "b": 9.211, "c": 3.464}, "sites": [["Li", "4g", 0.169, 0.4523, 0], ["Li", "4g", 0.4854, 0.8019, 0], ["Ca", "2a", 0, 0, 0], ["B", "4g", 0.2274, 0.7098, 0], ["O", "4g", 0.0711, 0.6499, 0], ["O", "4g", 0.2526, 0.8584, 0], ["O", "4g", 0.3647, 0.6188, 0]], "relaxed_in": "r²SCAN", "starting_structure": "a calculated one from the Materials Project"}, "values": {"host_band_gap_eV": 6.68, "stable_charges": [1, -1], "further_charges_may_be_stable": true, "transition_levels": [{"charges": "+1/-1", "above_valence_band_eV": 5.77, "below_conduction_band_eV": 0.91}]}, "ground_state": {"method": "r²SCAN", "program": "our DFT code", "energy_above_hull_meV_per_atom": 0, "magnetic_order": "none"}, "notes_on_the_results": {"notes": ["VASP then ran HSE06 on three of the defect's structures and on the perfect cell, with the atoms held. Those are the states that were stable in r²SCAN or might become so, with any other spin that lay lowest in PBEsol but that neither of the two could hold, and the hybrid hasn't tested any other charge. The valence-band top is the perfect cell's highest level, moved by r²SCAN's step from its k-point to the true top, and the gap of 6.7 eV is HSE06's by our DFT code.", "As the Fermi level rises through the gap, the defect's charge goes from +1 to −1. (+1/−1) lies 5.77 eV above the valence-band top and 0.91 eV below the conduction-band bottom. It takes more than one electron at once, but there the charge 0 lies 0.08 eV higher, so near that a negative U isn't shown.", "Counting from the valence-band top, the study from r²SCAN's energies, in the same gap, has (+1/−1) at 5.73 eV.", "At a charge of +1, it has 6 O at 2.37 to 2.48 Å, where Ca had 6 O at 2.32 to 2.42 Å. At a charge of −1, it has 6 O at 2.29 to 2.55 Å, where Ca had 6 O at 2.32 to 2.42 Å, and lies 0.3 Å off the site.", "HSE06 often makes so wide a gap too narrow, by a few tenths of an eV or, in the widest, by over 2 eV, so levels may lie further from one edge or both than is given, and one just inside the true gap may be missed."], "on_the_method": {"known_error": "Twenty donors' levels were 0.13 eV from measured ones on average, but the eight deeper than 0.1 eV were 0.3 off and the worst 1.2."}}, "run_times": {"this_property": ["Our DFT code, r²SCAN single point (26 atoms, 40 k-points): 9 s on 4 vCPUs (Intel Xeon).", "Our DFT code, HSE06 single point with band energies (26 atoms, 24 k-points, bands at 1 k-point): 60 s on 16 vCPUs (Intel Xeon).", "Our DFT code, r²SCAN single point with band energies (26 atoms, 108 k-points, bands at 4 k-points): 11 s on 4 vCPUs (Intel Xeon).", "Our DFT code, r²SCAN DFPT Γ-point phonons, permittivity and Born charges with their ground state (26 atoms, 40 k-points, further k-points of its own for the field's response): 39 s on 16 vCPUs (AMD EPYC).", "pydefect, finite-size charge corrections, 12 runs: 2 to 3 s each on 4 vCPUs, summing to 29 s.", "Its runs, timed or not, include those on the perfect crystal, and the semilocal search for the defect's structures."]}}